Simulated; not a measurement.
{"formula": "Sc2RhAl", "space_group": "P4/mmm", "property": "electric field gradients and quadrupole couplings", "method": {"name": "r²SCAN", "program": "dft", "known_error": "In our tests on 74 crystals, 83 quadrupole couplings of various elements lay typically 10% from the measured ones, and within 25% four times in five, though small ones can be far off."}, "notes": ["The gradients are for atoms at rest. Vzz is the tensor's principal value of largest size. A coupling is the size of eQVzz/h, for the isotope's tabulated quadrupole moment Q (Stone, IAEA, INDC(NDS)-0833, 2021)."], "caution": "Some of these results are doubtful; see the notes after them.", "values": {"sites": {"Sc": {"Vzz_1e21_V_per_m2": 1.96, "asymmetry": 0.88, "isotope": "45Sc", "quadrupole_coupling_size_MHz": 10.4, "highest_NQR_line_MHz": 2.05}, "Rh": {"Vzz_1e21_V_per_m2": 3.73, "asymmetry": 0.0}, "Al": {"Vzz_1e21_V_per_m2": -0.07, "asymmetry": 0.0, "Vzz_axis": "along c", "isotope": "27Al", "quadrupole_coupling_size_MHz": 0.252, "highest_NQR_line_MHz": 0.076}}}, "structure": {"cell": {"a": 4.598, "c": 3.378}, "sites": [["Sc", "2e", 0, 0.5, 0.5], ["Rh", "1a", 0, 0, 0], ["Al", "1c", 0.5, 0.5, 0]], "relaxed_in": "r²SCAN", "starting_structure": "a calculated one from the Alexandria database"}, "ground_state": {"method": "r²SCAN", "program": "dft", "energy_above_hull_meV_per_atom": 65, "magnetic_order": "none"}, "notes_on_the_results": {"notes": ["By Löwdin's projections, Al's p orbital along the axis of Vzz holds 0.84 electrons, and the two across it 0.93 each on average. These counts move charge from anions to cations, so they compare only between sites with like neighbours, and to about 0.03 electron. In our tests an imbalance of under 0.2 electron followed the gradient poorly.", "At Sc and Rh, a coarser mesh of k-points may change the gradient by up to a quarter, or by 0.04 × 10²¹ V/m² where it is small.", "Where the asymmetry is near 1, Vzz's sign and axis say little.", "The remaining notes are on the crystal's structure and ground state.", "Another structure of this formula, one from Alexandria in space group P4/mmm too but with its atoms arranged differently, lies 35 meV per atom below the crystal."]}, "run_times": {"this_property": ["r²SCAN single point with electric field gradients (4 atoms, 13,294 k-points): 22 s on 16 vCPUs (Intel Xeon).", "r²SCAN single point with electric field gradients (4 atoms, 5,400 k-points): 34 s on 4 vCPUs (Intel Xeon).", "r²SCAN single point (4 atoms, 2,800 k-points): 29 s on 4 vCPUs (Intel Xeon).", "Together these used 10 vCPU-minutes."]}}